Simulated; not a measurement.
{"formula": "Fe3Co", "space_group": "Imma", "property": "magnetic ground state among collinear orders", "method": {"name": "r²SCAN", "program": "dft", "known_error": "On metals of V to Ni other than oxides and halides in our tests, it told rightly whether a magnet has a net moment or is an antiferromagnet in 82 of 96, made strong magnets' net moments 14% too large on average, and gave moments to 13 of 22 that have no magnetic order. Its competing phases and elements may have used any of our builds. Put on one zero, their energies agreed within 0.13 meV per atom in nine of ten, but about one magnetic run in fifty ended in another state."}, "notes": ["The moments are spins alone, and a site's is that within a sphere whose radius is about 0.4 of its atom's shortest bond.", "A label such as Fe1 counts that element's sites, in the structure's order.", "Moments that are too large can reverse the polarisation's sign, as they do in iron.", "r²SCAN puts the magnetic metals Cr, Fe and Co too low in energy beside many of their compounds, so one that has been made can seem unstable, most of all where that element is among its competing phases.", "In our tests r²SCAN made most magnetic metals' net moments too large, a few by over half. A weak moment can be several times too large, and even a large one may not be real."], "caution": "Some of these results are doubtful; see the notes after them.", "structure": {"cell": {"a": 2.831, "b": 4.024, "c": 16.12}, "sites": [["Fe", "4e", 0, 0.25, 0.0622], ["Fe", "4e", 0, 0.25, 0.3128], ["Fe", "4e", 0, 0.25, 0.5647], ["Co", "4e", 0, 0.25, 0.8114]], "relaxed_in": "r²SCAN", "starting_structure": "a calculated one from the Alexandria database"}, "values": {"magnetic_order": "ferromagnetic", "kind_of_order_is_decided_in_this_method": true, "net_moment_μB_per_formula_unit": 9.81, "magnetisation_T": 2.49, "site_moments_μB": {"Fe1": 2.73, "Fe2": 2.86, "Fe3": 2.81, "Co": 1.98}, "spin_polarisation_at_fermi_level_percent": -21, "list_of_orders": [{"order": "parallel spins", "energy_meV_per_magnetic_atom": 0}, {"order": "spins opposed in none of the Co–Co pairs at 2.43 Å, none of the Co–Fe3 pairs at 2.45 Å, none of the Fe1–Fe3 pairs at 2.46 Å and all at 2.49 Å", "energy_meV_per_magnetic_atom": 99}, {"order": "spins opposed in all of the Co–Co pairs at 2.43 Å, none of the Co–Fe3 pairs at 2.45 Å, none of the Fe1–Fe3 pairs at 2.46 Å and none at 2.49 Å", "energy_meV_per_magnetic_atom": 113}, {"order": "Co opposed to Fe (spins opposed in none of the Co–Co pairs at 2.43 Å, all of the Co–Fe3 pairs at 2.45 Å, none of the Fe1–Fe3 pairs at 2.46 Å and none at 2.49 Å) (1.3 μB on Co)", "energy_meV_per_magnetic_atom": 325}]}, "measured": ["Measured on Fe3Co (phase not stated): saturation magnetisation 2.504 T (298 K).", "Measured on Fe3Co (phase not stated): saturation moment per atom 2.5 μB (approximate peak value of Fe-Co alloys near this composition).", "Measured on Fe0.75Co0.25 (alloy, Im-3m): saturation moment per atom 2.45 μB (magnetization)."], "ground_state": {"method": "r²SCAN", "program": "dft", "energy_above_hull_meV_per_atom": 27}, "notes_on_the_results": {"notes": ["By their coarse meshes of k-points, the list's energies can be several meV off.", "The polarisation is averaged over about 0.1 eV, and is negative since it favours the minority spin.", "Another structure of this formula, one from the Materials Project in space group P4/mmm, lies 22 meV per atom below the crystal.", "This is the lowest state found from 42 collinear starts. The list's distances and energies, per Fe or Co atom, are from rougher runs with fewer k-points, on the structure relaxed from parallel spins. With the two compared states relaxed and with the full k-points, the best other state lies 96 meV per Fe or Co atom higher. The list leaves out further states, from +207 up."]}}